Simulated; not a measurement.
{"formula": "Rb4Ge(P2Se6)2", "space_group": "Pca2_1", "property": "the band gap in LAK, TASK, mTASK or HLE17, semilocal stand-ins for a hybrid", "method": {"name": "a meta-GGA made for gaps, starting from the crystal as relaxed in r²SCAN+rVV10", "program": "VASP 6.6.1", "settings": {"functional": "mTASK"}, "run_in": "mTASK", "in_general": "Each meta-GGA is self-consistent on the ground state's structure and magnetic order, without spin–orbit coupling. Against measured gaps, our mean signed errors for s–p semiconductors and for insulators over 4.5 eV were: TASK +0.1 and −0.5 eV, mTASK +0.4 and +0.5, LAK −0.2 and −2.4, HLE17 −0.3 and −1.7, and r²SCAN −0.6 and −2.5. All were low for oxides with empty d shells, and TASK averaged −0.7 in oxides and fluorides. VASP gives the levels, and our own scripts find the band edges. Any check in GPAW calls Libxc through a wrapper of our own for LAK and HLE17, and makes some of its PAW files afresh."}, "values": {"band_gap_in_mTASK_in_eV": 2.31, "excess_of_the_least_direct_gap_over_the_band_gap_in_mTASK_in_eV": 0}, "structure": {"cell": {"a": 14.108, "b": 7.304, "c": 24.288}, "sites": [["Rb", "4a", 0.0272, 0.2055, 0], ["Rb", "4a", 0.1218, 0.3158, 0.4004], ["Rb", "4a", 0.1632, 0.6947, 0.1292], ["Rb", "4a", 0.1789, 0.6843, 0.7735], ["Ge", "4a", 0.0829, 0.1524, 0.6938], ["P", "4a", 0.0486, 0.7529, 0.3063], ["P", "4a", 0.0981, 0.1924, 0.8422], ["P", "4a", 0.1094, 0.3597, 0.5617], ["P", "4a", 0.2139, 0.1284, 0.5757], ["Se", "4a", 0.0153, 0.7312, 0.0193], ["Se", "4a", 0.0547, 0.9685, 0.237], ["Se", "4a", 0.0598, 0.4866, 0.2687], ["Se", "4a", 0.0701, 0.4455, 0.6505], ["Se", "4a", 0.0951, 0.9327, 0.8819], ["Se", "4a", 0.1164, 0.9285, 0.6259], ["Se", "4a", 0.1347, 0.4289, 0.8898], ["Se", "4a", 0.1489, 0.8207, 0.3684], ["Se", "4a", 0.1721, 0.2138, 0.1284], ["Se", "4a", 0.1872, 0.5803, 0.5251], ["Se", "4a", 0.1975, 0.1891, 0.7648], ["Se", "4a", 0.246, 0.0159, 0.4974]], "relaxed_in": "r²SCAN+rVV10", "starting_structure": "a measured one from the Crystallography Open Database"}, "notes_on_the_results": {"notes": ["Band gap in mTASK, by VASP, on the structure that r²SCAN+rVV10 gave: 2.31 eV, direct, at a point near k = (0, 0.09, 0). Here k is in the reciprocal axes of the conventional cell.", "Band gap in r²SCAN+rVV10 itself, by our DFT code in the ground state: 1.68 eV, direct, at a point near k = (0, 0.25, 0)."]}, "run_times": {"this_calculation": ["VASP, mTASK ground state and band-edge search (84 atoms, 6 k-points): 3.6 h on 60 vCPUs (AMD EPYC)."]}}